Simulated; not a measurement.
{"formula": "CuVF6", "space_group": "I4/mmm", "property": "relaxed structure and formation energy", "method": {"name": "r²SCAN", "program": "dft", "known_error": "On oxides and halides in our tests, it missed measured formation enthalpies by 0.07 eV per atom and volumes by 1% on average. Its competing phases and elements may have used any of our builds. Put on one zero, their energies agreed within 0.13 meV per atom in nine of ten, but about one magnetic run in fifty ended in another state."}, "notes": ["A learned potential took the relaxation's first steps, and DFT finished it. No distortion of lower symmetry was looked for, except any that an order of spins or orbitals brings, so the crystal may be unstable against one.", "The hull is built from a list of measured and predicted phases of these elements, in the same method. Most of those were relaxed by a learned potential and then loosely by DFT, which in a few left the potential's cell as it was.", "In our tests the cohesive energies of 22 transition metals missed by 0.4 eV per atom on average, and a compound carries its elements' errors in proportion.", "A label such as F1 counts that element's sites, in the structure's order.", "The formation energy is relative to fcc Cu, bcc V and F₂ molecules.", "Its gap is called direct or indirect in the zone of the magnetic cell, which is twice as large as the crystal's primitive cell and folds its bands.", "r²SCAN can choose the wrong magnetic order, or give one to a crystal that really has none."], "caution": "Some of these results are doubtful; see the notes after them.", "structure": {"cell": {"a": 5.342, "c": 8.092}, "sites": [["Cu", "2a", 0, 0, 0], ["V", "2b", 0, 0, 0.5], ["F", "4e", 0, 0, 0.2805], ["F", "8h", 0.2509, 0.2509, 0]], "relaxed_in": "r²SCAN", "before_relaxation": {"source": "a calculated one from the Open Quantum Materials Database", "space_group": "Fm-3m", "cell": {"a": 7.627}, "sites": [["Cu", "4a", 0, 0, 0], ["V", "4b", 0.5, 0.5, 0.5], ["F", "24e", 0.2633, 0, 0]]}}, "values": {"formation_energy_eV_per_atom": -2.623, "energy_above_hull_meV_per_atom": 33, "cohesive_energy_eV_per_atom": 4.35, "band_gap_eV": 0.25, "gap_is_direct": false, "least_direct_gap_eV": 0.42, "density_g_per_cm3": 3.29, "volume_Å3_per_atom": 14.43, "magnetic_order": "antiferromagnetic", "kind_of_order_is_decided_in_this_method": true, "net_moment_μB_per_formula_unit": 0.0, "dimensions_of_bonding": 3, "is_polar": false, "nearest_neighbours_Å": {"V–F": 1.78, "Cu–F": 1.9}, "neighbours": {"Cu": "6 F (4 at 1.90 and 2 at 2.27 Å) [CuF₆ octahedron, uneven bonds]", "V": "6 F (2 at 1.78 and 4 at 1.88 Å) [VF₆ octahedron]", "F1": "1 V at 1.78 Å and 1 Cu at 2.27 Å (V–F–Cu 180°)", "F2": "1 V at 1.88 Å and 1 Cu at 1.90 Å (V–F–Cu 180°)"}, "shortest_distances_of_other_pairs_Å": {"Cu–V": 3.78}, "lowest_mixture_of_other_formulas": [{"formula": "VF4", "space_group": "P2_1/c", "share_of_atoms": 0.625, "formation_energy_eV_per_atom": -3.106}, {"formula": "CuF2", "space_group": "P2_1/c", "share_of_atoms": 0.375, "formation_energy_eV_per_atom": -1.833, "structure_is_from": "the Materials Project"}], "energy_above_that_mixture_meV_per_atom": 6}, "notes_on_the_results": {"notes": ["The crystal's relaxation began in space group Fm-3m with 8 atoms in the primitive cell, and didn't keep that symmetry.", "Through its 6 F, Cu shares corners with 6 V. Through its 6 F, V shares corners with 6 Cu.", "The crystal lies 33 meV per atom above another structure of this formula, one from OQMD in space group P-1. That structure has a formation energy of −2.656 eV per atom and 12.1 Å³ per atom, and is listed with 8 atoms in its primitive cell. On its own mesh of k-points, that structure's gap is 0.6 eV in r²SCAN (a full calculation may find another magnetic order, and a gap that differs by about 1 eV).", "Without a U, the gap in r²SCAN of a compound with moments on an open d shell can be several times too narrow."]}, "run_times": {"relaxation_and_ground_state": ["The learned potential PET-OMat, first guess at the structure, which DFT may not use (8 atoms): 7 s on 4 vCPUs (AMD EPYC).", "r²SCAN single point, 13 runs (spin-polarised): from 6 s (8 atoms, 6×6×6 k-mesh, light settings) to 64 s (32 atoms, 54 k-points, light settings) on 4 vCPUs (AMD EPYC), summing to 4.1 min.", "r²SCAN single point (32 atoms, 54 k-points, spin-polarised, light settings): 2.2 min on 16 vCPUs (AMD EPYC).", "r²SCAN relaxation (8 atoms, 7×7×7 k-mesh, spin-polarised, 6 steps): 70 s on 4 vCPUs (AMD EPYC).", "r²SCAN relaxation (32 atoms, 5×5×5 k-mesh, spin-polarised, 5 steps): 2.4 min on 16 vCPUs (AMD EPYC).", "r²SCAN single point, 7 runs (light settings): from 3 s (8 atoms, 6×6×6 k-mesh) to 8 s (8 atoms, 6×6×6 k-mesh, spin-polarised) on 4 vCPUs (AMD EPYC), summing to 44 s.", "r²SCAN single point, 6 runs (spin-polarised): from 7 s (16 atoms, 256 k-points) to 21 s (32 atoms, 108 k-points, light settings) on 16 vCPUs, summing to 80 s.", "r²SCAN relaxation, 5 runs (spin-polarised): from 7 s (8 atoms, 7×7×7 k-mesh, 7 steps) to 71 s (32 atoms, 96 k-points, 10 steps) on 16 vCPUs, summing to 2.7 min.", "r²SCAN single point with band energies, 2 runs (16 atoms, 256 k-points, spin-polarised): 10 s (bands at 79 k-points) and 18 s (bands at 18 k-points) on 16 vCPUs.", "Together these used 2.8 vCPU-hours."]}}